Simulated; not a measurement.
{"formula": "CuMg14AlO16", "space_group": "Pmmm", "property": "lattice thermal conductivity", "of": {"temperature_K": 600}, "method": {"name": "the phonons' Boltzmann equation with three-phonon, four-phonon and isotope scattering, and wave-like tunnelling between branches, on forces from r²SCAN", "program": "The DFT code, phono3py 4.13 and FourPhonon 1.3, with our own scripts for the force constants", "known_error": "In our test of r²SCAN near 300 K on 7 crystals with such strongly damped phonons, it was typically a factor of 1.4 from the measured value, and mostly too low."}, "notes": ["The crystal is taken as perfectly ordered, and any mixing of its elements on one kind of site, as in a solid solution, would usually lower the conductivity, and greatly if their masses differ widely.", "The conductivity is a mean over directions, for the perfect lattice as it is at 0 K, whether or not that survives to this temperature.", "The force constants were fitted to the forces in 46 randomly displaced supercells, with Born charges found by perturbation theory with r²SCAN.", "The strongest bonds set the cubic forces' share, which says little of a loosely held atom.", "The carriers' medians are weighted by the heat that each mode carries, and that of the free path needn't be the product of the other two. These medians follow whichever modes still carry the heat, so more scattering can raise them.", "Branches are counted from the lowest at each wavevector.", "The phonons' mesh has 225 wavevectors, and a listed mode's share of the heat is that of all its equivalent wavevectors together. The modes nearest Γ also stand for the longer waves that the mesh misses, so their shares, and those of the lowest frequencies, depend on the mesh. The four-phonon rates are sampled at random, so the lifetime and share of a mode that is scattered mostly that way can be far off.", "Tunnelling between branches is in the conductivity, and is left out of the shares of the heat and of the medians.", "This cell is nearly made up of copies of a smaller one, whose branches it folds together, so tunnelling's share isn't settled. In our test, on structures that a learned potential relaxed and with its forces, practically pure MgO, Si and AlN in cells of 16 to 64 atoms got 11 to 25% less conductivity than in their own cells, and up to 22% of it counted as tunnelling, against under 1%.", "An element's sites are numbered in the order in which the structure lists them.", "Wavevectors q are in the reciprocal axes of the conventional cell.", "The remaining notes are on the crystal's structure and ground state.", "r²SCAN binds monovalent Cu in oxides too weakly against divalent Cu and the metal, by about 0.1 eV for each Cu atom in our test against measurement. So it makes Cu₂O unstable against CuO and Cu, though the real one is stable.", "r²SCAN puts Cu's and Ag's filled d levels too high, so such a compound's gap is typically 0.8 to 1.5 eV too narrow, and can close."], "caution": "Some of these results are doubtful; see the notes after them.", "structure": {"cell": {"a": 4.176, "b": 8.404, "c": 8.468}, "sites": [["Cu", "1a", 0, 0, 0], ["Mg", "1e", 0, 0.5, 0], ["Mg", "1g", 0, 0.5, 0.5], ["Mg", "2o", 0.5, 0.2472, 0], ["Mg", "2p", 0.5, 0.2499, 0.5], ["Mg", "2s", 0.5, 0, 0.2447], ["Mg", "2t", 0.5, 0.5, 0.248], ["Mg", "4u", 0, 0.2477, 0.2453], ["Al", "1c", 0, 0, 0.5], ["O", "1b", 0.5, 0, 0], ["O", "1d", 0.5, 0, 0.5], ["O", "1f", 0.5, 0.5, 0], ["O", "1h", 0.5, 0.5, 0.5], ["O", "2m", 0, 0.262, 0], ["O", "2n", 0, 0.237, 0.5], ["O", "2q", 0, 0, 0.2844], ["O", "2r", 0, 0.5, 0.2558], ["O", "4v", 0.5, 0.2486, 0.2507]], "relaxed_in": "r²SCAN", "starting_structure": "a calculated one from the Materials Project"}, "values": {"conductivity_W_per_m_K": 5.9, "conductivity_by_axis_W_per_m_K": {"a": 7.6, "b": 4.9, "c": 5.3}, "isotopically_pure_conductivity_W_per_m_K": 6.0, "conductivity_in_100_nm_grains_W_per_m_K": 4.5, "conductivity_by_axis_within_one_100_nm_grain_W_per_m_K": {"a": 5.1, "b": 4.3, "c": 4.1}, "frequency_below_which_heat_is_carried_in_100_nm_grains_cm-1": {"50%": 203, "90%": 476}, "percent_of_heat_by_the_lowest_three_branches_in_100_nm_grains": 29, "lattice_thermal_diffusivity_mm2_per_s": 1.4, "isochoric_heat_capacity_MJ_per_m3_K": 4.12, "heat_carriers": {"median_free_path_nm": 15, "median_speed_km_per_s": 5.2, "median_lifetime_ps": 3.2, "percent_of_heat_capacity_that_carries_half_the_heat": 0.28}, "frequency_below_which_heat_is_carried_cm-1": {"50%": 103, "90%": 410}, "percent_of_heat_by_frequency_cm-1": {"0 to 100": 50, "100 to 200": 16, "200 to 300": 15, "300 to 400": 8, "400 to 500": 6, "500 to 600": 3, "over 600": 2}, "percent_of_heat_by_branch": {"1": 11, "2": 36, "3": 4, "4": 2, "5": 5, "6": 2, "7 to 96": 40}, "modes_that_carry_the_most_heat": [{"branch": 1, "at": "q = (1/9, 0, 0)", "equivalent_wavevectors": 2, "frequency_cm-1": 53, "speed_km_per_s": 5.7, "lifetime_ps": 47, "percent_of_heat": 9.5}, {"branch": 2, "at": "q = (1/9, 0, 0)", "equivalent_wavevectors": 2, "frequency_cm-1": 54, "speed_km_per_s": 5.8, "lifetime_ps": 44, "percent_of_heat": 9.2}, {"branch": 2, "at": "q = (0, 0, 1/5)", "equivalent_wavevectors": 2, "frequency_cm-1": 47, "speed_km_per_s": 5.8, "lifetime_ps": 48, "percent_of_heat": 8.6}, {"branch": 2, "at": "q = (1/9, 0, 1/5)", "equivalent_wavevectors": 4, "frequency_cm-1": 71, "speed_km_per_s": 5.5, "lifetime_ps": 20, "percent_of_heat": 6.0}, {"branch": 2, "at": "q = (1/9, 1/5, 0)", "equivalent_wavevectors": 4, "frequency_cm-1": 70, "speed_km_per_s": 5.2, "lifetime_ps": 20, "percent_of_heat": 5.4}, {"branch": 2, "at": "q = (0, 1/5, 0)", "equivalent_wavevectors": 2, "frequency_cm-1": 48, "speed_km_per_s": 5.8, "lifetime_ps": 15, "percent_of_heat": 2.7}, {"branch": 3, "at": "q = (0, 0, 1/5)", "equivalent_wavevectors": 2, "frequency_cm-1": 67, "speed_km_per_s": 8.0, "lifetime_ps": 3.7, "percent_of_heat": 1.3}, {"branch": 3, "at": "q = (0, 1/5, 0)", "equivalent_wavevectors": 2, "frequency_cm-1": 69, "speed_km_per_s": 8.3, "lifetime_ps": 3.2, "percent_of_heat": 1.2}], "heat_capacity_weighted_anharmonic_linewidth_percent_of_frequency": 5.7, "cubic_forces_at_classical_thermal_displacements_percent_of_harmonic": 19, "four_phonon_percent_of_heat_carrying_phonons_scattering": 17, "tunnelling_percent_of_conductivity": null}, "ground_state": {"method": "r²SCAN", "program": "dft", "energy_above_hull_meV_per_atom": 55, "magnetic_order": "none"}, "notes_on_the_results": {"notes": ["The conductivity would be 26% higher without four-phonon scattering, and unchanged in the relaxation-time approximation.", "Our own correction for the longest sound waves, which phono3py's mesh samples poorly, gives 13% of the conductivity.", "The grains' walls are taken to scatter every phonon. The conductivity in grains includes 1.8 W/(m K) of tunnelling, which was calculated again with the walls' scattering added to the modes' widths. The values by axis within one grain include tunnelling.", "Tunnelling isn't calculated again for the mean values without four-phonon scattering and with one isotope of each element, but is held at 1.8 W/(m K).", "By the fitted force constants, the lowest optical mode at Γ is 81 cm⁻¹, moving the atoms mostly along a, with 70% of its kinetic energy on Al and 28% on O (25% on O2); and the lowest mode of the waves that double the cell, at q = (0, 1/2, 0), is 81 cm⁻¹, moving the atoms mostly along a, with 72% of its kinetic energy on Al and 22% on O (21% on O2). A mode can be low because its atoms are heavy, so these shares needn't show which atom is held most loosely.", "At 600 K its phonons are strongly damped. Heat then also shifts their frequencies, which is left out, and can change the value by a third or more.", "A separate calculation of its harmonic spectrum, by frozen waves, found no imaginary mode at its own wavevectors.", "The remaining notes are on the crystal's structure and ground state.", "Learned potentials relaxed some other structures of this formula and put them higher, and DFT didn't calculate them, so one may still be lower."]}, "run_times": {"this_property": ["Drawing of randomly displaced supercells: 4 s on 4 vCPUs (AMD EPYC).", "r²SCAN single point, 50 runs: from 16 s (128 atoms, 4 k-points) to 2.0 min (160 atoms, 18 k-points) on 16 vCPUs (AMD EPYC), summing to 30 min.", "r²SCAN DFPT permittivity and Born charges with their ground state (32 atoms, 60 k-points, further k-points of its own for the field's response): 36 s on 16 vCPUs (AMD EPYC).", "phono3py and FourPhonon, phonon Boltzmann transport with three-phonon scattering and randomly sampled four-phonon processes, after a fit of force constants to given forces (32 atoms, 225 three-phonon q-points): 5.0 min on 16 vCPUs (Intel Xeon).", "Together these used 9.6 vCPU-hours."]}}